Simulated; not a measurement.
{"formula": "Mg6Sb2PN", "space_group": "Fm-3m", "property": "infrared spectrum", "method": {"name": "r²SCAN, from the harmonic vibrations at Γ and the Born charges", "program": "dft", "known_error": "In our tests of r²SCAN on 200 measured infrared and Raman lines of 41 crystals, half of the frequencies were within 1.6% and nine in ten within 7%, soft ones worst, but no intensity was compared with a measurement."}, "notes": ["By symmetry, the optical modes are A1g + Eg + 2T2g, seen in Raman spectra alone; 4T1u, seen in infrared spectra alone; and T1g + T2u, seen in neither.", "Only a few kinds of bond are examined in naming a mode's motion, so it may also stretch others.", "The lines are at their harmonic, transverse frequencies, and a negative one is imaginary. Stability away from Γ wasn't calculated. Intensities are areas, averaged over directions and for a mole of the formula as it's written. A relative one has the largest as 100, and is null where symmetry forbids the line. Only the main shares of the kinetic energy are given.", "The values leave out spin–orbit coupling.", "The remaining notes are on the crystal's structure and ground state.", "With spin–orbit coupling a gap in r²SCAN is usually too narrow, so it needn't be nearer the real one than the gap without."], "caution": "Some of these results are doubtful; see the notes after them.", "values": {"infrared_active_lines": 4, "strongest_line_cm-1": null, "as_calculated_for_the_unstable_structure": {"strongest_line_cm-1": 514, "its_intensity_km_per_mol": 5114, "total_intensity_km_per_mol": 10422, "highest_polar_longitudinal_frequency_cm-1": 554, "lines": [{"frequency_cm-1": -81, "symmetry": "T1g", "relative_intensity": null, "raman_active": false, "kinetic_energy": "Mg 100%", "motion": "turns Mg₆N groups"}, {"frequency_cm-1": 102, "symmetry": "T1u", "relative_intensity": 71, "raman_active": false, "kinetic_energy": "Mg 58%, Sb 40%"}, {"frequency_cm-1": 103, "symmetry": "T2u", "relative_intensity": null, "raman_active": false, "kinetic_energy": "Mg 100%", "motion": "bends Mg₆N groups"}, {"frequency_cm-1": 107, "symmetry": "T2g", "relative_intensity": null, "raman_active": true, "kinetic_energy": "Sb 99%"}, {"frequency_cm-1": 193, "symmetry": "T1u", "relative_intensity": 33, "raman_active": false, "kinetic_energy": "Mg 49%, P 43%"}, {"frequency_cm-1": 193, "symmetry": "T2g", "relative_intensity": null, "raman_active": true, "kinetic_energy": "Mg 99%", "motion": "bends Mg₆N groups"}, {"frequency_cm-1": 328, "symmetry": "Eg", "relative_intensity": null, "raman_active": true, "kinetic_energy": "Mg 100%", "motion": "stretches Mg–N antisymmetrically"}, {"frequency_cm-1": 396, "symmetry": "T1u", "relative_intensity": 0, "raman_active": false, "kinetic_energy": "P 47%, Mg 33%, N 21%", "motion": "stretches Mg–P"}, {"frequency_cm-1": 440, "symmetry": "A1g", "relative_intensity": null, "raman_active": true, "kinetic_energy": "Mg 100%", "motion": "stretches Mg–N symmetrically"}, {"frequency_cm-1": 514, "symmetry": "T1u", "relative_intensity": 100, "raman_active": false, "kinetic_energy": "N 71%, Mg 27%", "motion": "stretches Mg–N antisymmetrically"}]}}, "structure": {"cell": {"a": 9.176}, "sites": [["Mg", "24e", 0.2693, 0, 0], ["Sb", "8c", 0.25, 0.25, 0.25], ["P", "4a", 0, 0, 0], ["N", "4b", 0.5, 0.5, 0.5]], "relaxed_in": "r²SCAN", "starting_structure": "a calculated one from the Alexandria database"}, "ground_state": {"method": "r²SCAN", "program": "dft", "energy_above_hull_meV_per_atom": 65, "magnetic_order": "none"}, "notes_on_the_results": {"notes": ["No line or strength counts as a value, since the structure is unstable.", "The Born charges, as means over directions and each element's atoms, are 2.55 for Mg, −3.91 for Sb, −3.12 for P and −4.35 for N. A line's dipole needn't follow from the mean Born charges, since their principal values run from 1.93 to 2.85 for Mg. A flat surface's strongest phonon polariton, at which the permittivity is −1, lies at 550 cm⁻¹.", "An imaginary frequency means that in r²SCAN the crystal would distort along that vibration. Moving the atoms along the vibration at 81i cm⁻¹ would lower the space group to I4/m, R-3 or C2/m, or further, depending on how its components are combined.", "The remaining notes are on the crystal's structure and ground state.", "Without spin–orbit coupling, a narrow gap in r²SCAN of a compound of Sb, Te, Hg or Tl can be too wide as well as too narrow."]}, "run_times": {"this_property": ["r²SCAN DFPT Γ-point phonons, permittivity and Born charges with their ground state (10 atoms, 5×5×5 k-mesh, 7×7×7 k-mesh for the density and further k-points of its own for the field's response): 41 s on 16 vCPUs (AMD EPYC)."]}}